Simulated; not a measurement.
{"molecule": "YH(NMe2)2", "what": "How bis(dimethylamido)hydridoyttrium ionises, takes up an electron and breaks into ions, in the gas", "formula": "C4H13N2Y", "ligands": {"NMe2": "dimethylamido"}, "about": "Each species is calculated as one molecule in vacuum, in its lowest form found. Molecules are chosen to fill series, and some have never been made.", "series": ["The ions of MH(NMe2)2, in the gas", "The ions of Y(NMe2)2X, in the gas", "The ions of YHX2, in the gas", "The ions of YH₃₋ₙ(NMe2)ₙ, in the gas", "Ions by the loss of H from MH(NMe2)2, in the gas", "Ions by the loss of X from Y(NMe2)2X, in the gas", "Ions by the loss of H from YHX2, in the gas", "Ions by the loss of NMe2 from MH(NMe2)2, in the gas", "Ions by the loss of NMe2 from Y(NMe2)2X, in the gas", "Ions by the loss of X from YHX2, in the gas"], "method": {"program": "PySCF 2.15.1, with density fitting. Our own code converges most of its orbitals, by direct minimisation, moves the atoms, and does some of its sums in a faster order.", "structures": "Relaxed in ωB97X-D3(BJ) and def2-TZVP (def2-SVP on C and H past 12 atoms), with core potentials beyond Kr, and with diffuse s and p functions for an anion. Differences of its forces gave the harmonic vibrations. Hirshfeld's charges and spins rest on spherical, spin-restricted Hartree–Fock atoms in their ground configurations, with fractional fillings.", "search": "A neutral's shapes, conformers and spins were searched with the learned potential OrbMol-v2, and then with DFT. Each ion was relaxed in its likely spins, first in def2-SVP, from the neutral's structure, from forms that the potential proposed and, with up to 8 atoms, from stretched and bent ones. NMe2⁺ also started with a hydrogen moved on to the radical's N, O or S. An ion is given in the lowest form that any start reached, even if its bonds changed. Other isomers weren't searched for, and may lie lower. For YH(NMe2)⁺, a low form with other bonds that the search had passed over was then tried in ωB97M-V. Whatever its spin, such a further form is given only if, with the shared terms, it's over 0.05 eV below the first in ωB97M-V, and below it in another functional too.", "energies": "Differences of single points on those structures, with all electrons and scalar relativity (X2C), in x2c-TZVPPall with diffuse s, p and d functions (on H, x2c-TZVPall with a diffuse s). Each electronic state is the lowest found in ωB97X-D3(BJ), and the other methods start from it. Open shells are unrestricted, and so is a singlet where that was found to lower it. The main method is ωB97M-V, whose VV10 term is added after convergence, and B2GP-PLYP is a double hybrid. Each species has the spin that is lowest in ωB97M-V, unless all three other functionals put another lower. PBE0, and r²SCAN more so, tend to spread a hole or an extra electron too widely, which makes such ions too stable. An anion counts only if it holds its electron, in ωB97M-V and at its own structure, since the energy of one that doesn't depends on the basis.", "CCSD(T)": "On BHandHLYP's determinant of the same state, in x2c-QZVPPall with diffuse s to f functions (on H, x2c-TZVPPall with diffuse s and p). The empty orbitals are cut to the natural ones with fillings over about 10⁻⁴, and MP2 adds the rest. The valence is correlated, with the outer core of groups 1 to 12 and the filled d shell of groups 13 and 14. It isn't extrapolated to a complete basis.", "shared_terms": "Every method's value includes the same spin–orbit shift, from two-component X2C with Boettger's screening, in a split-valence basis, with 30% exact and 70% non-collinear Slater exchange, whose spin part is scaled where a transition metal's spin would otherwise change. In tests that scaling itself lowered a state by up to 0.14 eV (2% of an ionisation energy), and which states had it isn't recorded. The shift can also miss much of a degenerate level's lowering, which matters most in small radicals of heavy metals. Adiabatic values and thresholds are for 0 K, with the same unscaled zero-point energies. Vertical ones have none. An affinity is positive where the anion lies below the neutral.", "neutrals_whose_search_was_refined_in_PBE0-D3(BJ)_in_dft": ["YH(NMe2)2", "Y(NMe2)2", "NMe2"]}, "checks_against_measurements": ["On 24 measured vertical ionisation energies of transition metals' compounds (d⁰ and d¹⁰ halides and oxides, metallocenes and two carbonyls), ωB97M-V is off by a mean of 0.22 eV (2.3%), which passes the limit of 5% that was set beforehand, as do its trends. It had no case like this one, so this counts as unchecked.", "On 23 measured adiabatic ionisation energies of transition metals' compounds (small oxides, carbonyls, Cp compounds and three monofluorides), ωB97M-V is off by a mean of 0.22 eV (2.9%), which passes the limit of 5% that was set beforehand, as do its trends. It had no case like this one, so this counts as unchecked.", "On 36 measured adiabatic electron affinities of transition metals' compounds (mostly oxides and carbonyls, with only two halides), ωB97M-V is off by a mean of 0.20 eV (9.8%), which passes the limit of 12% that was set beforehand, as do its trends. It had no case like this one, so this counts as unchecked.", "On 14 measured vertical detachment energies (two thirds of them of metal halides' closed-shell anions), ωB97M-V is off by a mean of 0.13 eV (2.7%), but that is too few to judge. It gave no value for 1 more. Its mean signed error is -2.0%, and its largest is 0.22 eV. Its differences between related molecules are 17% off, and 5 of the 5 that are clearly not zero have the right sign. The other methods' mean errors are PBE0-D3(BJ) 11.1% on 14, r²SCAN-D4 15.0% on 14, B2GP-PLYP-D3(BJ) 5.4% on 14, CCSD(T) 1.2% on 14.", "On 16 measured thresholds of dissociative ionisation (of halomethanes, three hydrides and three carbonyls), ωB97M-V is off by a mean of 0.25 eV (2.1%), which passes the limit of 3% that was set beforehand, as do its trends. It had no case like this one, so this counts as unchecked.", "Vertical affinities and the other thresholds have no check of their own."], "check_of_the_search": "120 of these molecules, of up to 25 atoms, were drawn at random and calculated again from other starts, with twice the search. Of 63 main-group ones, 59 kept their ionisation energies and adiabatic affinity within 0.05 eV (about 0.5% of an ionisation energy), and in 1 a value changed by over 0.2 eV or only one search found the ion. Of 57 with a transition metal, 54 kept their ionisation energies and adiabatic affinity within 0.05 eV (about 0.5% of an ionisation energy), and in none a value changed by over 0.2 eV or only one search found the ion.", "check_in_a_second_code": "Psi4 1.11 repeated ωB97M-V's single points for 56 small molecules drawn at random, from its own first guess and with no search for the electronic state. Of 99 adiabatic ionisation energies and affinities, 88 agree within 0.02 eV (about 0.2% of an ionisation energy, or 1% of an affinity), and 9 differ by over 0.1 eV. In 8 of those Psi4's total energies are the higher, as they would be if it stopped in a higher state. The median difference is 0.3 meV. ", "ionisation": {"vertical_ionisation_energy": {"eV": {"ωB97M-V": 7.81, "PBE0-D3(BJ)": 7.37, "r²SCAN-D4": 7.12, "B2GP-PLYP-D3(BJ)": 7.8, "CCSD(T)": 7.87}, "agreement": "They agree on its sign, and span 0.75 eV (10% of ωB97M-V's).", "of_which_eV": {"spin–orbit": 0.0}}, "adiabatic_ionisation_energy": {"eV": {"ωB97M-V": 7.23, "PBE0-D3(BJ)": 7.06, "r²SCAN-D4": 6.93, "B2GP-PLYP-D3(BJ)": 7.23, "CCSD(T)": 7.32}, "agreement": "They agree on its sign, and span 0.39 eV (5% of ωB97M-V's).", "of_which_eV": {"zero-point": -0.01, "spin–orbit": 0.0}}, "the_ion's_relaxation_from_the_neutral's_structure_in_ωB97M-V_eV": -0.57, "the_orbital_that_is_emptied_in_ωB97M-V": {"percent_on": {"N 2p": 71, "H 1s": 18, "Y 4d": 5}, "rms_radius_Å": 1.7, "without_that_electron_it_is_a": "doublet"}}, "attachment": {"vertical_electron_affinity": {"eV": {"ωB97M-V": 0.07, "PBE0-D3(BJ)": 0.27, "r²SCAN-D4": 0.35, "B2GP-PLYP-D3(BJ)": 0.17, "CCSD(T)": 0.2}, "agreement": "They agree on its sign, and span 0.28 eV (400% of ωB97M-V's).", "of_which_eV": {"spin–orbit": 0.0}}, "adiabatic_electron_affinity": {"eV": {"ωB97M-V": 0.34, "PBE0-D3(BJ)": 0.5, "r²SCAN-D4": 0.55, "B2GP-PLYP-D3(BJ)": 0.44, "CCSD(T)": 0.52}, "agreement": "They agree on its sign, and span 0.21 eV (62% of ωB97M-V's).", "of_which_eV": {"zero-point": 0.06, "spin–orbit": 0.0}}, "anion's_vertical_detachment_energy": {"eV": {"ωB97M-V": 0.56, "PBE0-D3(BJ)": 0.71, "r²SCAN-D4": 0.72, "B2GP-PLYP-D3(BJ)": 0.66, "CCSD(T)": 0.73}, "agreement": "They agree on its sign, and span 0.17 eV (30% of ωB97M-V's).", "of_which_eV": {"spin–orbit": 0.0}}, "the_ion's_relaxation_from_the_neutral's_structure_in_ωB97M-V_eV": -0.21, "the_extra_electron's_orbital_in_the_relaxed_anion_in_ωB97M-V": {"percent_on": {"Y 5s": 36, "Y 4d": 22, "beyond the free atoms' filled and partly filled shells": 35}, "rms_radius_Å": 2.7, "without_that_electron_it_is_a": "singlet"}}, "breaking": {"a_threshold_is": "The least energy that an electron has to bring, for two parts at rest in their lowest forms. An ion can appear later than that, since no barrier or rate of breaking is calculated, and attachment happens only at the molecule's resonances, which aren't calculated either. A negative threshold means that the step gives out energy. To break a bond into neutrals or an ion pair, an electron usually has to excite the molecule first, which can take several eV more than the energy given. Only the breaks that are listed were calculated, and another, such as one within a ligand or the loss of H2 or HX, may need less.", "breaks": [{"parts": [{"species": "Y(NMe2)2", "name": "bis(dimethylamido)yttrium", "spins": {"Y(NMe2)2": "doublet", "Y(NMe2)2⁺": "singlet", "Y(NMe2)2⁻": "singlet"}, "in_ωB97M-V_eV": {"adiabatic ionisation energy": 5.11, "adiabatic electron affinity": 0.76}}, {"species": "H", "name": "hydrogen atom", "spins": {"H": "doublet", "H⁺": "singlet", "H⁻": "singlet"}, "in_ωB97M-V_eV": {"adiabatic ionisation energy": 13.45, "adiabatic electron affinity": 0.76}}], "thresholds": [{"bond dissociation energy at 0 K": "YH(NMe2)2 → Y(NMe2)2 + H", "eV": {"ωB97M-V": 3.16, "PBE0-D3(BJ)": 2.91, "r²SCAN-D4": 2.95, "B2GP-PLYP-D3(BJ)": 2.96, "CCSD(T)": 3.04}, "agreement": "They agree on its sign, and span 0.25 eV (8% of ωB97M-V's).", "of_which_eV": {"zero-point": -0.13, "spin–orbit": 0.0}}, {"dissociative ionisation": "e⁻ + YH(NMe2)2 → Y(NMe2)2⁺ + H + 2 e⁻", "eV": {"ωB97M-V": 8.28, "PBE0-D3(BJ)": 8.08, "r²SCAN-D4": 8.08, "B2GP-PLYP-D3(BJ)": 8.13, "CCSD(T)": 8.27}, "agreement": "They agree on its sign, and span 0.20 eV (2% of ωB97M-V's).", "of_which_eV": {"zero-point": -0.11, "spin–orbit": 0.0}, "dissociation_energy_of_YH(NMe2)2⁺_into_these_in_ωB97M-V_eV": 1.05}, {"dissociative ionisation": "e⁻ + YH(NMe2)2 → Y(NMe2)2 + H⁺ + 2 e⁻", "eV": {"ωB97M-V": 16.62, "PBE0-D3(BJ)": 16.54, "r²SCAN-D4": 16.56, "B2GP-PLYP-D3(BJ)": 16.54, "CCSD(T)": 16.64}, "agreement": "They agree on its sign, and span 0.10 eV (1% of ωB97M-V's).", "of_which_eV": {"zero-point": -0.13, "spin–orbit": 0.0}, "dissociation_energy_of_YH(NMe2)2⁺_into_these_in_ωB97M-V_eV": 9.39}, {"dissociative attachment": "e⁻ + YH(NMe2)2 → Y(NMe2)2⁻ + H", "eV": {"ωB97M-V": 2.4, "PBE0-D3(BJ)": 2.29, "r²SCAN-D4": 2.37, "B2GP-PLYP-D3(BJ)": 2.27, "CCSD(T)": 2.13}, "agreement": "They agree on its sign, and span 0.27 eV (11% of ωB97M-V's).", "of_which_eV": {"zero-point": -0.18, "spin–orbit": 0.0}, "dissociation_energy_of_YH(NMe2)2⁻_into_these_in_ωB97M-V_eV": 2.74}, {"dissociative attachment": "e⁻ + YH(NMe2)2 → Y(NMe2)2 + H⁻", "eV": {"ωB97M-V": 2.4, "PBE0-D3(BJ)": 2.32, "r²SCAN-D4": 2.27, "B2GP-PLYP-D3(BJ)": 2.45, "CCSD(T)": 2.32}, "agreement": "They agree on its sign, and span 0.18 eV (8% of ωB97M-V's).", "of_which_eV": {"zero-point": -0.13, "spin–orbit": 0.0}, "dissociation_energy_of_YH(NMe2)2⁻_into_these_in_ωB97M-V_eV": 2.74}, {"ion pair": "e⁻ + YH(NMe2)2 → Y(NMe2)2⁺ + H⁻ + e⁻", "eV": {"ωB97M-V": 7.52, "PBE0-D3(BJ)": 7.5, "r²SCAN-D4": 7.4, "B2GP-PLYP-D3(BJ)": 7.62, "CCSD(T)": 7.55}, "agreement": "They agree on its sign, and span 0.22 eV (3% of ωB97M-V's).", "of_which_eV": {"zero-point": -0.11, "spin–orbit": 0.0}}]}, {"parts": [{"species": "YH(NMe2)", "name": "(dimethylamido)hydridoyttrium", "spins": {"YH(NMe2)": "doublet", "YH(NMe2)⁺": "singlet", "YH(NMe2)⁻": "singlet"}, "in_ωB97M-V_eV": {"adiabatic ionisation energy": 5.51, "adiabatic electron affinity": 0.76}}, {"species": "NMe2", "name": "dimethylaminyl radical", "spins": {"NMe2": "doublet", "NMe2⁺": "singlet", "NMe2⁻": "singlet"}, "in_ωB97M-V_eV": {"adiabatic ionisation energy, to NMe2⁺ (rearranged)": 5.76, "adiabatic electron affinity": 0.47}, "notes": ["NMe2⁺ has 1 stretched or broken C–H bond (1.97 Å) and 1 new N–H contact at a bonding distance (1.02 Å).", "In the search's def2-SVP, the lowest form with the neutral's bonds is a triplet 3.2 eV higher, which may not be a minimum."]}], "thresholds": [{"bond dissociation energy at 0 K": "YH(NMe2)2 → YH(NMe2) + NMe2", "eV": {"ωB97M-V": 3.73, "PBE0-D3(BJ)": 3.56, "r²SCAN-D4": 3.48, "B2GP-PLYP-D3(BJ)": 3.73, "CCSD(T)": 3.78}, "agreement": "They agree on its sign, and span 0.30 eV (8% of ωB97M-V's).", "of_which_eV": {"zero-point": -0.11, "spin–orbit": 0.0}}, {"dissociative ionisation": "e⁻ + YH(NMe2)2 → YH(NMe2)⁺ + NMe2 + 2 e⁻", "eV": {"ωB97M-V": 9.24, "PBE0-D3(BJ)": 9.12, "r²SCAN-D4": 9.01, "B2GP-PLYP-D3(BJ)": 9.31, "CCSD(T)": 9.39}, "agreement": "They agree on its sign, and span 0.38 eV (4% of ωB97M-V's).", "of_which_eV": {"zero-point": -0.06, "spin–orbit": 0.0}, "dissociation_energy_of_YH(NMe2)2⁺_into_these_in_ωB97M-V_eV": 2.01}, {"dissociative ionisation": "e⁻ + YH(NMe2)2 → YH(NMe2) + NMe2⁺ (rearranged) + 2 e⁻", "eV": {"ωB97M-V": 9.48, "PBE0-D3(BJ)": 9.45, "r²SCAN-D4": 9.47, "B2GP-PLYP-D3(BJ)": 9.46, "CCSD(T)": 9.52}, "agreement": "They agree on its sign, and span 0.07 eV (1% of ωB97M-V's).", "of_which_eV": {"zero-point": 0.04, "spin–orbit": 0.0}, "dissociation_energy_of_YH(NMe2)2⁺_into_these_in_ωB97M-V_eV": 2.26}, {"dissociative attachment": "e⁻ + YH(NMe2)2 → YH(NMe2)⁻ + NMe2", "eV": {"ωB97M-V": 2.97, "PBE0-D3(BJ)": 2.88, "r²SCAN-D4": 2.87, "B2GP-PLYP-D3(BJ)": 2.99, "CCSD(T)": 2.81}, "agreement": "They agree on its sign, and span 0.18 eV (6% of ωB97M-V's).", "of_which_eV": {"zero-point": -0.15, "spin–orbit": 0.0}, "dissociation_energy_of_YH(NMe2)2⁻_into_these_in_ωB97M-V_eV": 3.31}, {"dissociative attachment": "e⁻ + YH(NMe2)2 → YH(NMe2) + NMe2⁻", "eV": {"ωB97M-V": 3.26, "PBE0-D3(BJ)": 3.16, "r²SCAN-D4": 3.08, "B2GP-PLYP-D3(BJ)": 3.27, "CCSD(T)": 3.27}, "agreement": "They agree on its sign, and span 0.19 eV (6% of ωB97M-V's).", "of_which_eV": {"zero-point": -0.18, "spin–orbit": 0.0}, "dissociation_energy_of_YH(NMe2)2⁻_into_these_in_ωB97M-V_eV": 3.6}, {"ion pair": "e⁻ + YH(NMe2)2 → YH(NMe2)⁻ + NMe2⁺ (rearranged) + e⁻", "eV": {"ωB97M-V": 8.73, "PBE0-D3(BJ)": 8.77, "r²SCAN-D4": 8.86, "B2GP-PLYP-D3(BJ)": 8.72, "CCSD(T)": 8.54}, "agreement": "They agree on its sign, and span 0.32 eV (4% of ωB97M-V's).", "of_which_eV": {"zero-point": 0.0, "spin–orbit": 0.0}}]}], "notes": ["In ωB97M-V the lowest dissociative ionisation here is e⁻ + YH(NMe2)2 → Y(NMe2)2⁺ + H + 2 e⁻, at 8.28 eV. It's the lowest in the other methods too.", "In ωB97M-V the lowest dissociative attachment here is e⁻ + YH(NMe2)2 → Y(NMe2)2 + H⁻, at 2.40 eV. Another is lower in PBE0-D3(BJ), B2GP-PLYP-D3(BJ) and CCSD(T)."]}, "structures": [{"species": "YH(NMe2)2", "spin": "singlet", "in_ωB97X-D3(BJ)": {"parts": [{"part": "Y", "count": 1, "Hirshfeld_charge_e": 0.77}, {"part": "H", "count": 1, "distances_Å": {"Y–H": 2.038}, "Hirshfeld_charge_e": -0.29}, {"part": "NMe2", "count": 2, "distances_Å": {"Y–N": 2.129}, "Hirshfeld_charge_e": -0.24}], "angles_degrees": {"H–Y–N": [120], "N–Y–N": [120]}, "zero_point_energy_eV": 4.548, "atoms_Å": "Y 0.000 0.000 0.000; H -1.078 1.541 0.785; C 0.511 1.426 -2.614; N 0.810 0.166 -1.962; C 1.603 -0.715 -2.790; H 1.425 2.000 -2.873; H -0.096 2.075 -1.949; H -0.069 1.296 -3.550; H 1.808 -1.662 -2.262; H 2.582 -0.269 -3.061; H 1.092 -0.972 -3.741; C 1.024 -3.001 0.905; N 0.322 -1.762 1.151; C -0.289 -1.718 2.466; H 1.476 -2.997 -0.102; H 0.354 -3.883 0.963; H 1.844 -3.172 1.633; H -1.042 -2.518 2.614; H -0.814 -0.752 2.620; H 0.453 -1.811 3.285"}}, {"species": "YH(NMe2)2⁺", "spin": "doublet", "⟨S²⟩_in_ωB97M-V": 0.75, "starts_relaxed": {"by the learned potential": 26, "by DFT": 3}, "in_ωB97X-D3(BJ)": {"parts": [{"part": "Y", "count": 1, "Hirshfeld_charge_e": 0.94, "Hirshfeld_spin": 0.03}, {"part": "H", "count": 1, "distances_Å": {"Y–H": 1.958}, "Hirshfeld_charge_e": -0.24, "Hirshfeld_spin": 0.0}, {"part": "NMe2", "count": 1, "distances_Å": {"Y–N": 2.371}, "Hirshfeld_charge_e": 0.38, "Hirshfeld_spin": 0.95}, {"part": "NMe2", "count": 1, "distances_Å": {"Y–N": 2.051}, "Hirshfeld_charge_e": -0.09, "Hirshfeld_spin": 0.02}], "angles_degrees": {"H–Y–N": [104, 117], "N–Y–N": [101]}, "zero_point_energy_eV": 4.539, "atoms_Å": "Y 0.000 0.000 0.000; H -0.831 1.621 0.718; C 1.620 2.257 -1.759; N 1.584 0.829 -1.558; C 2.649 0.094 -2.186; H 2.613 2.659 -1.490; H 0.843 2.760 -1.164; H 1.462 2.483 -2.831; H 2.503 -0.990 -2.080; H 3.609 0.368 -1.708; H 2.734 0.361 -3.255; C 2.171 -2.145 1.248; N 1.218 -1.053 1.270; C 1.038 -0.446 2.584; H 2.254 -2.565 0.231; H 1.867 -2.965 1.924; H 3.178 -1.812 1.560; H 0.648 -1.165 3.327; H 0.303 0.391 2.533; H 1.973 -0.009 2.977"}}, {"species": "YH(NMe2)2⁻", "spin": "doublet", "⟨S²⟩_in_ωB97M-V": 0.75, "starts_relaxed": {"by the learned potential": 26, "by DFT": 3}, "in_ωB97X-D3(BJ)": {"parts": [{"part": "Y", "count": 1, "Hirshfeld_charge_e": 0.11, "Hirshfeld_spin": 0.89}, {"part": "H", "count": 1, "distances_Å": {"Y–H": 2.072}, "Hirshfeld_charge_e": -0.31, "Hirshfeld_spin": 0.02}, {"part": "NMe2", "count": 2, "distances_Å": {"Y–N": 2.176}, "Hirshfeld_charge_e": -0.4, "Hirshfeld_spin": 0.05}], "angles_degrees": {"H–Y–N": [108, 110], "N–Y–N": [106]}, "zero_point_energy_eV": 4.49, "atoms_Å": "Y 0.000 0.000 0.000; H 0.761 -0.341 -1.897; C -2.611 -1.681 -0.857; N -1.983 -0.881 0.161; C -2.845 -0.658 1.291; H -3.542 -1.216 -1.258; H -1.928 -1.824 -1.714; H -2.899 -2.695 -0.494; H -2.332 -0.048 2.059; H -3.783 -0.118 1.020; H -3.158 -1.602 1.792; C 0.868 2.980 0.016; N -0.281 2.141 0.247; C -1.454 2.910 0.563; H 0.722 3.693 -0.827; H 1.756 2.368 -0.239; H 1.149 3.588 0.906; H -1.335 3.518 1.490; H -1.727 3.628 -0.246; H -2.323 2.247 0.714"}}], "run_times": ["ωB97X-D3(BJ) relaxations of a neutral species, with its vibrations, and its single points in four functionals and with spin–orbit coupling, and its ions at that structure, its Hartree–Fock orbitals and its dipole in small fields, in PySCF, 2 runs (19 to 20 atoms): 1,304 to 1,306 s each on 8 vCPUs (AMD EPYC).", "CCSD(T) in a quadruple-zeta basis, in PySCF, 12 runs (19 to 20 atoms): 774 to 13,527 s each on 32 vCPUs (AMD EPYC, Intel Xeon).", "search over the ions' shapes, conformers and spins, with the learned potential OrbMol-v2, 4 runs (9 to 20 atoms): 52 to 97 s each on 4 vCPUs (AMD EPYC).", "ωB97X-D3(BJ) relaxations of a cation, with its vibrations, and its single points in four functionals and with spin–orbit coupling, in PySCF, 2 runs (19 to 20 atoms): 756 to 1,525 s each on 8 vCPUs (AMD EPYC).", "ωB97X-D3(BJ) relaxations of an anion, with its vibrations, and its single points in four functionals and with spin–orbit coupling, in PySCF, 2 runs (19 to 20 atoms): 1,252 to 1,521 s each on 8 vCPUs (Intel Xeon).", "ωB97X-D3(BJ) relaxations of a neutral species, with its vibrations, and its single points in four functionals and with spin–orbit coupling, and its ions at that structure, its Hartree–Fock orbitals and its dipole in small fields, in PySCF, 3 runs (1 to 11 atoms): 6 to 1,008 s each on 4 vCPUs (AMD EPYC).", "CCSD(T) in a quadruple-zeta basis, in PySCF, 6 runs (1 to 9 atoms): 4 to 250 s each on 4 vCPUs (AMD EPYC, Intel Xeon).", "ωB97X-D3(BJ) relaxations of a cation, with its vibrations, and its single points in four functionals and with spin–orbit coupling, in PySCF, 4 runs (1 to 11 atoms): 4 to 580 s each on 4 vCPUs (AMD EPYC, Intel Xeon).", "ωB97X-D3(BJ) relaxations of an anion, with its vibrations, and its single points in four functionals and with spin–orbit coupling, in PySCF, 3 runs (1 to 11 atoms): 4 to 1,102 s each on 4 vCPUs (AMD EPYC).", "search over shapes, conformers and spins, with the learned potential OrbMol-v2 (11 atoms): 22 s on 4 vCPUs (AMD EPYC).", "CCSD(T) in a quadruple-zeta basis, in PySCF, 6 runs (11 atoms): 130 to 756 s each on 8 vCPUs (AMD EPYC)."]}